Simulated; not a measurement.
{"formula": "Ca3CuIrO6", "space_group": "C2/c", "property": "surface energy and band edges", "of": {"face": "(1 1 -1)", "terminations": ["Ca, with CaO2 at 0.23 Å beneath it as cut", "Ca, with CaO2 at 0.23 Å beneath it as cut"]}, "method": {"name": "r²SCAN on a slab, with HSE06 for the band edges that are marked so", "program": "dft", "known_error": "Magnets with a gap are untested, and on ten faces of other crystals ionisation energies were on average 0.8 eV too low in r²SCAN and 0.4 eV off in HSE06, and up to 1.7 and 1.1 too low."}, "notes": ["The slab was started in the crystal's magnetic order, and no other was tried at the face.", "The moments are sizes, for each element's outermost atoms, however deep those lie. Each is within a sphere whose radius is about 0.4 of its atom's shortest bond, so a change in that bond at the face changes the value by that alone.", "The cut breaks 27.1 Ca–O (2.34 to 2.73 Å) bonds per nm², for the two new faces together.", "The slab's two sides end in the same planes, but their atoms may lie differently, so its energy and stress are their means, and any pair of numbers has one for each.", "The slab's atoms weren't shaken in DFT, so any distortion that orders the orbitals at the face may have been missed. In our tests with a U on six faces whose ions have a choice of orbitals, shaking lowered two surface energies, by 12 and 23%.", "The slab is bare and stoichiometric. A learned potential (PET-OMat) chose its cut and starting positions, from which r²SCAN relaxed it, with its middle held. A reconstruction may have been missed.", "The remaining notes are on the crystal's structure and ground state.", "r²SCAN binds monovalent Cu in oxides too weakly against divalent Cu and the metal, by about 0.1 eV for each Cu atom in our test against measurement. So it makes Cu₂O unstable against CuO and Cu, though the real one is stable.", "The ground state's two gaps alone don't show whether spin–orbit coupling has inverted the bands.", "With spin–orbit coupling a gap in r²SCAN is usually too narrow, unless the bands are inverted, so it needn't be nearer the real one than the gap without.", "The magnetic orders were compared without spin–orbit coupling, which is strong on Ir, and can change which is lowest.", "r²SCAN can choose the wrong magnetic order, or give one to a crystal that really has none."], "caution": "Some of these results are doubtful; see the notes after them.", "structure": {"cell": {"a": 8.982, "b": 9.308, "c": 6.458, "beta": 89.89}, "sites": [["Ca", "4e", 0, 0.0994, 0.25], ["Ca", "8f", 0.1887, 0.4228, 0.3775], ["Cu", "4e", 0, 0.6836, 0.25], ["Ir", "4c", 0.25, 0.25, 0], ["O", "8f", 0.0541, 0.3482, 0.0426], ["O", "8f", 0.1428, 0.0685, 0.934], ["O", "8f", 0.2154, 0.3183, 0.7054]], "relaxed_in": "r²SCAN", "starting_structure": "a measured one from the Crystallography Open Database", "slab": {"atoms": 110, "thickness_A": 22.8, "surface_cell": {"a": 6.47, "b": 9.15, "gamma": 91.4}}}, "values": {"mean_surface_energy_J_per_m2": 1.0, "ionisation_energy_eV": [2.92, 3.02], "electron_affinity_eV": [2.6, 2.7], "ionisation_energy_hse06_eV": [3.7, 3.79], "electron_affinity_hse06_eV": [2.12, 2.21], "mean_tensile_surface_stress_averaged_over_directions_N_per_m": 0.7, "outer_atoms_move_out_from_slab_middle_A": [{"Ca": -0.31}, {"Ca": -0.31}], "moment_within_spheres_of_topmost_atoms_μB": [{"Cu": 0.56, "Ir": 0.43}, {"Cu": 0.59, "Ir": 0.43}], "their_moment_within_spheres_in_the_crystal_μB": [{"Cu": 0.6, "Ir": 0.44}, {"Cu": 0.6, "Ir": 0.44}]}, "ground_state": {"method": "r²SCAN", "program": "dft", "energy_above_hull_meV_per_atom": 38, "magnetic_order": "antiferromagnetic"}, "notes_on_the_results": {"notes": ["The values leave out spin–orbit coupling, which takes the crystal's gap from 0.32 to 0.19 eV, and can move both band edges. If it inverts the bands, the real face may have states that cross the gap.", "The remaining notes are on the crystal's structure and ground state.", "Without a U, the gap in r²SCAN of a compound with moments on an open d shell can be several times too narrow."]}, "run_times": {"this_property": ["The learned potential PET-OMat, first guess at the structure, which DFT may not use (22 atoms): 9 s on 4 vCPUs (AMD EPYC).", "The learned potential PET-OMat, screening and relaxations of candidate slabs, 3 runs (at most 96 atoms): from 97 s (1 face) to 13 min (15 faces) on 16 vCPUs (AMD EPYC), summing to 21 min.", "r²SCAN relaxation in a fixed cell, 8 runs (spin-polarised, cell with vacuum): from 2.5 min (44 atoms, 16 k-points, 6 steps) to 7.5 min (110 atoms, 12 k-points, 6 steps) on 16 vCPUs (AMD EPYC), summing to 32 min.", "r²SCAN single point, 19 runs (spin-polarised): from 52 s (66 atoms, 6 k-points, cell with vacuum) to 19 min (66 atoms, 81 k-points, cell with vacuum) on 16 vCPUs (AMD EPYC), summing to 71 min.", "r²SCAN single point with band energies, 6 runs (spin-polarised): from 16 s (22 atoms, 32 k-points, bands at 1 k-point) to 12 min (110 atoms, 20 k-points, bands at 20 k-points, cell with vacuum) on 16 vCPUs (AMD EPYC), summing to 34 min.", "HSE06 single point with band energies (22 atoms, 32 k-points, bands at 1 k-point, spin-polarised): 2.2 min on 16 vCPUs (AMD EPYC).", "HSE06 single point, 4 runs (spin-polarised, cell with vacuum): from 3.8 min (44 atoms, 9 k-points) to 9.2 min (66 atoms, 6 k-points) on 16 vCPUs (AMD EPYC), summing to 24 min.", "Together these used 49 vCPU-hours.", "These runs were for 4 cuts of its faces together."]}}